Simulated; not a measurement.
{"material": "Pm-3m NiAl(110) on P4/mmm CuAu(101)", "family": "joints between two conductors", "design": {"substrate": "CuAu", "film": "NiAl", "fit": 1}, "method": "One abrupt interface between two stoichiometric slabs in vacuum, at 0 K, with the film strained to the substrate. Indices are on the axes of each space group's standard setting. Each crystal was relaxed beforehand in r²SCAN+rVV10 in VASP. The learned potential PET-MAD ranked its faces and endings, and with D3 chose the arrangement, and but for magnetic metals and some other magnets set the film's thinning and inner displacements and each slab's far face, which DFT holds as they are. r²SCAN+rVV10 in our DFT code (PAW, 480 eV, dipole correction) relaxed up to 6 Å on each side of the interface, and the same atoms of each slab alone, for up to three pairs of endings. The values are those of the pair with the highest work of separation less the cost of its two cuts, which is the potential's less what the bare slabs gain in DFT.", "check_against_measurements": {"summary": "The works were compared with published values for 30 pairs. The 6 pairs of solid elements, whose values rest on estimated surface energies, were 0.27 J/m² off (root mean square), but the 24 of a metal on a carbide, nitride or boride, mostly measured as liquid drops and then raised by 28% (the median by which the solid metals' calculated surface energies exceed their liquids' measured surface tensions), were 1.3 J/m² too high on average, and their differences hardly beat predicting none (1.15 against 1.26 J/m²). The work functions of 41 faces, nearly all of elements, were 0.31 eV off, and 0.11 eV too low on average. Works between other compounds, and the distance, are unchecked. About a fifth of the library was added after this comparison: most of its magnets, ordered alloys and semimetals, every crystal of over 24 atoms, and those with Pr, Nd or a noble gas.", "properties": {"work of separation": {"bar": "missed, with an error in a change of 1.18 J/m², against a bar of 0.45 and 1.44 for predicting no change", "least_change_taken_as_resolved": "1.45 J/m²"}, "contact potential": {"bar": "missed, with an error in a change of 0.41 eV, against a bar of 0.30 and 0.82 for predicting no change", "least_change_taken_as_resolved": "0.45 eV"}}}, "warnings": ["Nothing tests whether the two crystals would react, or whether this interface could be grown. Other faces, endings or oxygen contents can give very different values."], "caution": "Some of these results are doubtful; see the notes after them.", "substrate": {"formula": "CuAu", "space_group": "P4/mmm", "face": "(101)", "cells_in_the_ending": 1, "outer_planes_before_relaxing": "CuAu, CuAu at 2.2 Å", "bare_work_function_eV": 5.04}, "film": {"formula": "NiAl", "space_group": "Pm-3m", "face": "(110)", "cells_in_the_ending": 1, "outer_planes_before_relaxing": "NiAl, NiAl at 2.0 Å", "note": "The lattice lengths are the unstrained crystal's, and the bare levels the strained film's.", "bare_work_function_eV": 4.91}, "fit": "8 cells of NiAl(110) on 7 of CuAu(101), with [1-13] along [2-1-2], in 91.0 Å² and 180 atoms; the film is strained by −0.1% and −1.4% in the plane and +0.6% along its normal", "values": {"work_of_separation_J_per_m2": 2.87, "shortest_distance_across_A": 2.41, "contact_potential_eV": -0.13}, "standard_errors": {}, "definitions": {"work_of_separation_J_per_m2": "The energy to part the interface into two relaxed slabs, with the film still strained.", "shortest_distance_across_A": "The shortest distance between an atom of the substrate and one of the film.", "contact_potential_eV": "The film's work function less the substrate's, on the bare faces that join."}, "search": ["the learned potential PET-MAD, with D3's dispersion, relaxed 32 placings, and has a work of separation of 2.97 J/m² for this one", "CuAu ends, before relaxing and in one cell of its face, in CuAu, CuAu at 2.2 Å", "NiAl ends, before relaxing and in one cell of its face, in NiAl, NiAl at 2.0 Å", "CuAu's (101) is (111) on the fcc-like axes that are often used for it"], "other_endings": [], "bonding": "shortest distance across 2.41 Å (Ni–Cu, the film's atom first); contacts within 1.17 times their covalent radii and 0.7 Å of both atoms' shortest: Ni–Cu 8.8 per nm² at 2.41–2.86 Å, Al–Cu 11.0 per nm² at 2.42–2.81 Å, Al–Au 12.1 per nm² at 2.49–2.95 Å, Ni–Au 8.8 per nm² at 2.54–2.98 Å", "structure": {"cell_A": [[2.898, 8.976, 0.0], [-8.694, 4.488, 0.0], [0.0, 0.0, 38.4]], "symbols": "Cu Au Cu Au Cu Au Cu Au Cu Au Cu Au Cu Au Cu Au Cu Au Cu Au Cu Au Cu Au Cu Au Cu Au Cu Au Cu Au Cu Au Cu Au Cu Au Cu Au Cu Au Cu Au Cu Au Cu Au Cu Au Cu Au Cu Au Cu Au Cu Au Cu Au Cu Au Cu Au Cu Au Cu Au Cu Au Cu Au Cu Au Cu Au Cu Au Cu Au Cu Au Cu Au Ni Al Ni Al Ni Al Ni Al Ni Al Ni Al Ni Al Ni Al Ni Al Ni Al Ni Al Ni Al Ni Al Ni Al Ni Al Ni Al Ni Al Ni Al Ni Al Ni Al Ni Al Ni Al Ni Al Ni Al Ni Al Ni Al Ni Al Ni Al Ni Al Ni Al Ni Al Ni Al Ni Al Ni Al Ni Al Ni Al Ni Al Ni Al Ni Al Ni Al Ni Al Ni Al Ni Al Ni Al Ni Al Ni Al Ni Al Ni Al", "substrate_atoms": 84, "positions_from_the_learned_potential_A": [[-5.8, 8.42, 7.56], [-4.35, 6.15, 7.47], [-5.8, 5.9, 9.69], [-4.35, 8.14, 9.75], [-5.8, 7.85, 11.93], [-4.35, 5.61, 11.93], [-5.81, 5.24, 14.13], [-4.34, 7.48, 14.12], [-5.83, 7.06, 16.28], [-4.34, 4.85, 16.3], [-5.6, 4.48, 18.56], [-4.35, 6.94, 18.47], [-5.8, 12.91, 7.56], [-4.35, 10.64, 7.47], [-5.8, 10.39, 9.69], [-4.35, 12.63, 9.75], [-5.8, 12.34, 11.93], [-4.35, 10.09, 11.93], [-5.78, 9.73, 14.14], [-4.34, 11.97, 14.13], [-5.81, 11.54, 16.29], [-4.35, 9.3, 16.36], [-5.98, 9.02, 18.59], [-4.42, 11.21, 18.5], [-2.9, 8.42, 7.56], [-1.45, 6.15, 7.47], [-2.9, 5.9, 9.69], [-1.45, 8.14, 9.75], [-2.9, 7.85, 11.93], [-1.45, 5.61, 11.93], [-2.88, 5.24, 14.12], [-1.44, 7.5, 14.11], [-2.86, 7.07, 16.29], [-1.45, 4.79, 16.36], [-2.98, 4.41, 18.56], [-1.55, 6.62, 18.54], [-5.8, 3.94, 7.56], [-1.45, 10.64, 7.47], [-2.9, 10.39, 9.69], [-4.35, 3.65, 9.75], [-5.8, 3.36, 11.93], [-1.45, 10.09, 11.93], [-2.92, 9.73, 14.14], [-4.35, 2.98, 14.14], [-2.87, 11.56, 16.37], [-1.45, 9.35, 16.32], [-2.85, 9.06, 18.59], [-1.41, 11.19, 18.62], [-0.0, 3.94, 7.56], [-7.25, 6.15, 7.47], [-0.0, 1.41, 9.69], [-7.24, 8.14, 9.75], [-0.0, 3.36, 11.93], [-7.24, 5.61, 11.93], [-0.01, 0.75, 14.17], [-7.24, 7.49, 14.09], [0.05, 2.56, 16.26], [-7.24, 4.77, 16.38], [-8.66, 4.48, 18.75], [-7.19, 6.62, 18.51], [-0.0, 8.42, 7.56], [1.45, 6.15, 7.47], [-0.0, 5.9, 9.69], [1.45, 8.14, 9.75], [-0.0, 7.85, 11.93], [1.45, 5.61, 11.93], [-0.02, 5.24, 14.13], [1.45, 7.48, 14.13], [-0.06, 7.07, 16.33], [1.44, 4.85, 16.31], [0.13, 4.52, 18.58], [1.39, 6.9, 18.51], [-2.9, 3.94, 7.56], [-1.45, 1.67, 7.47], [-0.0, 10.39, 9.69], [-1.45, 3.65, 9.75], [-2.9, 3.36, 11.93], [-1.45, 1.12, 11.93], [0.03, 9.72, 14.15], [-1.46, 2.99, 14.12], [-2.9, 2.58, 16.36], [1.46, 9.29, 16.43], [-0.17, 8.94, 18.58], [-1.32, 2.31, 18.48], [-2.43, 3.85, 30.79], [-0.26, 2.73, 30.93], [-0.44, 4.13, 28.8], [-2.25, 2.45, 28.85], [-2.43, 3.85, 26.82], [-0.26, 2.73, 26.81], [-0.44, 4.13, 24.81], [-2.25, 2.44, 24.79], [-2.45, 3.86, 22.78], [-0.27, 2.74, 22.81], [-0.5, 4.11, 20.87], [-2.39, 2.48, 20.72], [-6.78, 6.1, 30.79], [-4.6, 4.97, 30.93], [-4.78, 6.38, 28.8], [-6.6, 4.69, 28.85], [-6.78, 6.1, 26.82], [-4.6, 4.97, 26.81], [-4.78, 6.38, 24.81], [-6.6, 4.69, 24.78], [-6.8, 6.11, 22.76], [-4.62, 4.98, 22.81], [-4.84, 6.35, 20.9], [-6.72, 4.72, 20.7], [0.83, 10.02, 30.79], [-5.69, 13.39, 30.93], [-0.08, 1.33, 28.8], [1.01, 8.62, 28.85], [0.83, 10.02, 26.82], [-5.69, 13.39, 26.81], [-0.07, 1.32, 24.79], [1.01, 8.62, 24.78], [0.82, 10.04, 22.73], [-5.7, 13.4, 22.74], [-0.12, 1.43, 20.82], [1.1, 8.63, 20.68], [-3.52, 12.27, 30.79], [-1.34, 11.15, 30.93], [-4.42, 3.57, 28.8], [-3.34, 10.86, 28.85], [-3.52, 12.27, 26.82], [-1.34, 11.14, 26.81], [-4.42, 3.56, 24.79], [-3.33, 10.87, 24.78], [-3.52, 12.27, 22.73], [-1.35, 11.15, 22.74], [-4.47, 3.74, 20.78], [-3.23, 10.86, 20.7], [1.19, 7.22, 30.79], [-5.33, 10.58, 30.93], [-5.51, 11.99, 28.8], [1.37, 5.82, 28.85], [1.19, 7.22, 26.82], [-5.33, 10.58, 26.81], [-5.51, 11.99, 24.78], [1.38, 5.82, 24.8], [1.22, 7.2, 22.74], [-5.3, 10.57, 22.78], [-5.5, 11.93, 20.81], [1.4, 5.72, 20.74], [-3.15, 9.46, 30.79], [-0.98, 8.34, 30.93], [-1.16, 9.74, 28.8], [-2.97, 8.06, 28.85], [-3.15, 9.46, 26.82], [-0.98, 8.34, 26.81], [-1.16, 9.75, 24.78], [-2.97, 8.07, 24.8], [-3.13, 9.45, 22.75], [-0.96, 8.33, 22.81], [-1.15, 9.62, 20.81], [-2.95, 7.97, 20.75], [-7.14, 8.9, 30.79], [-4.97, 7.78, 30.93], [-5.15, 9.18, 28.8], [-6.96, 7.5, 28.85], [-7.14, 8.9, 26.82], [-4.97, 7.78, 26.81], [-5.14, 9.19, 24.8], [-6.96, 7.49, 24.81], [-7.13, 8.9, 22.82], [-4.96, 7.78, 22.8], [-5.05, 9.17, 20.82], [-6.94, 7.58, 20.78], [-2.79, 6.66, 30.79], [-0.62, 5.54, 30.93], [-0.8, 6.94, 28.8], [-2.61, 5.25, 28.85], [-2.79, 6.66, 26.82], [-0.62, 5.53, 26.81], [-0.8, 6.94, 24.81], [-2.61, 5.25, 24.81], [-2.78, 6.65, 22.81], [-0.61, 5.53, 22.81], [-0.7, 6.93, 20.9], [-2.59, 5.31, 20.78]], "relaxed_positions_A": [[-5.8, 8.42, 7.56], [-4.35, 6.15, 7.47], [-5.8, 5.9, 9.69], [-4.35, 8.14, 9.75], [-5.8, 7.85, 11.93], [-4.35, 5.61, 11.93], [-5.82, 5.21, 14.13], [-4.35, 7.44, 14.13], [-5.86, 7.04, 16.27], [-4.34, 4.85, 16.28], [-5.62, 4.46, 18.54], [-4.37, 6.93, 18.46], [-5.8, 12.91, 7.56], [-4.35, 10.64, 7.47], [-5.8, 10.39, 9.69], [-4.35, 12.63, 9.75], [-5.8, 12.34, 11.93], [-4.35, 10.09, 11.93], [-5.78, 9.7, 14.14], [-4.34, 11.94, 14.13], [-5.82, 11.5, 16.28], [-4.36, 9.26, 16.37], [-5.99, 9.01, 18.6], [-4.42, 11.2, 18.48], [-2.9, 8.42, 7.56], [-1.45, 6.15, 7.47], [-2.9, 5.9, 9.69], [-1.45, 8.14, 9.75], [-2.9, 7.85, 11.93], [-1.45, 5.61, 11.93], [-2.87, 5.21, 14.12], [-1.45, 7.48, 14.11], [-2.86, 7.04, 16.28], [-1.45, 4.74, 16.37], [-3.01, 4.41, 18.53], [-1.56, 6.6, 18.54], [-5.8, 3.94, 7.56], [-1.45, 10.64, 7.47], [-2.9, 10.39, 9.69], [-4.35, 3.65, 9.75], [-5.8, 3.36, 11.93], [-1.45, 10.09, 11.93], [-2.93, 9.7, 14.13], [-4.35, 2.95, 14.14], [-2.87, 11.53, 16.36], [-1.46, 9.32, 16.31], [-2.86, 9.05, 18.58], [-1.42, 11.18, 18.62], [-0.0, 3.94, 7.56], [-7.25, 6.15, 7.47], [-0.0, 1.41, 9.69], [-7.24, 8.14, 9.75], [0.0, 3.36, 11.93], [-7.24, 5.61, 11.93], [-0.01, 0.72, 14.17], [-7.25, 7.47, 14.09], [0.05, 2.51, 16.25], [-7.25, 4.73, 16.38], [-8.68, 4.47, 18.75], [-7.2, 6.59, 18.5], [-0.0, 8.42, 7.56], [1.45, 6.15, 7.47], [-0.0, 5.9, 9.69], [1.45, 8.14, 9.75], [0.0, 7.85, 11.93], [1.45, 5.61, 11.93], [-0.03, 5.22, 14.14], [1.44, 7.45, 14.13], [-0.07, 7.04, 16.31], [1.42, 4.82, 16.31], [0.13, 4.49, 18.59], [1.38, 6.88, 18.49], [-2.9, 3.94, 7.56], [-1.45, 1.67, 7.47], [-0.0, 10.39, 9.69], [-1.45, 3.65, 9.75], [-2.9, 3.36, 11.93], [-1.45, 1.12, 11.93], [0.03, 9.7, 14.15], [-1.46, 2.96, 14.13], [-2.92, 2.55, 16.35], [1.44, 9.26, 16.42], [-0.19, 8.92, 18.57], [-1.35, 2.3, 18.46], [-2.43, 3.85, 30.82], [-0.26, 2.73, 30.97], [-0.44, 4.13, 28.83], [-2.25, 2.45, 28.89], [-2.43, 3.85, 26.86], [-0.26, 2.73, 26.85], [-0.45, 4.13, 24.84], [-2.26, 2.44, 24.81], [-2.46, 3.86, 22.77], [-0.28, 2.73, 22.83], [-0.51, 4.11, 20.89], [-2.41, 2.48, 20.71], [-6.78, 6.1, 30.82], [-4.61, 4.98, 30.97], [-4.79, 6.38, 28.83], [-6.6, 4.7, 28.89], [-6.78, 6.1, 26.86], [-4.61, 4.98, 26.85], [-4.79, 6.38, 24.84], [-6.6, 4.69, 24.8], [-6.81, 6.12, 22.76], [-4.63, 4.98, 22.83], [-4.85, 6.35, 20.9], [-6.73, 4.73, 20.69], [0.83, 10.02, 30.82], [-5.69, 13.39, 30.97], [-0.08, 1.33, 28.83], [1.01, 8.62, 28.89], [0.83, 10.02, 26.86], [-5.69, 13.39, 26.85], [-0.07, 1.32, 24.81], [1.01, 8.63, 24.8], [0.81, 10.04, 22.72], [-5.71, 13.4, 22.74], [-0.14, 1.46, 20.8], [1.09, 8.62, 20.68], [-3.52, 12.27, 30.82], [-1.35, 11.15, 30.97], [-4.43, 3.57, 28.83], [-3.34, 10.87, 28.89], [-3.52, 12.27, 26.86], [-1.35, 11.15, 26.85], [-4.42, 3.56, 24.81], [-3.34, 10.87, 24.8], [-3.53, 12.28, 22.71], [-1.36, 11.15, 22.74], [-4.48, 3.75, 20.78], [-3.24, 10.86, 20.7], [1.19, 7.22, 30.82], [-5.33, 10.59, 30.97], [-5.51, 11.99, 28.83], [1.37, 5.82, 28.89], [1.19, 7.22, 26.86], [-5.33, 10.59, 26.85], [-5.52, 11.99, 24.79], [1.37, 5.82, 24.82], [1.22, 7.2, 22.74], [-5.31, 10.57, 22.79], [-5.5, 11.9, 20.8], [1.39, 5.72, 20.74], [-3.16, 9.46, 30.82], [-0.98, 8.34, 30.97], [-1.17, 9.74, 28.83], [-2.98, 8.06, 28.89], [-3.16, 9.46, 26.86], [-0.98, 8.34, 26.85], [-1.17, 9.75, 24.8], [-2.98, 8.07, 24.82], [-3.14, 9.45, 22.75], [-0.96, 8.33, 22.82], [-1.16, 9.59, 20.81], [-2.96, 7.96, 20.74], [-7.14, 8.9, 30.82], [-4.97, 7.78, 30.97], [-5.15, 9.18, 28.83], [-6.96, 7.5, 28.89], [-7.14, 8.9, 26.86], [-4.97, 7.78, 26.85], [-5.14, 9.19, 24.82], [-6.96, 7.5, 24.83], [-7.14, 8.9, 22.81], [-4.96, 7.78, 22.82], [-5.05, 9.17, 20.84], [-6.95, 7.58, 20.76], [-2.8, 6.66, 30.82], [-0.62, 5.54, 30.97], [-0.8, 6.94, 28.83], [-2.61, 5.26, 28.89], [-2.8, 6.66, 26.86], [-0.62, 5.54, 26.85], [-0.8, 6.94, 24.84], [-2.62, 5.25, 24.83], [-2.79, 6.65, 22.8], [-0.62, 5.53, 22.83], [-0.7, 6.93, 20.9], [-2.6, 5.31, 20.77]], "largest_force_eV_per_A": 0.014}, "notes_on_the_results": {"warnings": ["The calculated cell of CuAu differs in shape from its measured one by over 5%, so the fit and the strains may not be the real crystal's."]}, "run_times": ["structure search with the learned potential PET-MAD and D3 (180 atoms): 168 s on 16 vCPUs (AMD EPYC).", "r²SCAN+rVV10 relaxation of a slab in our DFT code, 3 runs (84 to 180 atoms): 105 to 599 s each on 16 vCPUs (AMD EPYC, Intel Xeon).", "r²SCAN+rVV10 single point of a slab in our DFT code, 3 runs (84 to 180 atoms): 73 to 686 s each on 16 vCPUs (AMD EPYC)."]}